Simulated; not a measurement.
{"formula": "MgMn4Ta4Nb4O24", "space_group": "P1", "property": "effective masses", "method": {"name": "r²SCAN+U without spin–orbit coupling or phonons, as the bare bands' conductivity masses, averaged over each edge's carriers at 300 K", "program": "The DFT code and BoltzTraP2 26.3.1"}, "notes": ["A carrier's mass is the harmonic mean over directions.", "The distance to the next band is the least at one k-point, among the states within 0.1 eV of the edge.", "The moments are held in their order, which a real crystal may have lost at 300 K. Another order, even of nearly the same energy, can halve or double a heavy mass.", "Values are capped at 50 mₑ. A heavier mass is only rough, and the interpolation's noise can make it far too light.", "These masses can depend strongly on the U, and with the same U two codes differed by a quarter in one of our tests. Real carriers in such a crystal may hop as small polarons, which are left out.", "The remaining notes are on the crystal's structure and ground state.", "In our tests on oxides of divalent Mn or Ni, the gap in r²SCAN with a U was mostly too narrow, by up to 1.8 eV.", "r²SCAN+U can choose the wrong magnetic order, or give one to a crystal that really has none."], "caution": "Some of these results are doubtful; see the notes after them.", "structure": {"cell": {"a": 5.094, "b": 5.906, "c": 14.607, "alpha": 90.69, "beta": 91.23, "gamma": 90.57}, "sites": [["Mg", "1a", 0, -0.0175, -0.0022], ["Mn", "1a", 0.0206, 0.3657, 0.6547], ["Mn", "1a", 0.52, 0.2183, 0.1488], ["Mn", "1a", 0.5225, 0.7087, 0.6542], ["Mn", "1a", 0.9733, 0.8625, 0.1798], ["Ta", "1a", 0.0611, 0.4577, 0.9898], ["Ta", "1a", 0.5021, 0.2119, 0.495], ["Ta", "1a", 0.5484, 0.2309, 0.8213], ["Ta", "1a", 0.9936, 0.362, 0.3251], ["Nb", "1a", 0.0459, 0.8799, 0.8039], ["Nb", "1a", 0.4828, 0.7177, 0.3217], ["Nb", "1a", 0.5108, 0.7062, 0.9926], ["Nb", "1a", 0.9972, 0.8599, 0.497], ["O", "1a", 0.1632, 0.6666, 0.4036], ["O", "1a", 0.1727, 0.1673, 0.4137], ["O", "1a", 0.179, 0.6642, 0.7312], ["O", "1a", 0.1755, 0.7301, 0.0676], ["O", "1a", 0.1761, 0.2316, 0.0673], ["O", "1a", 0.2158, 0.145, 0.7506], ["O", "1a", 0.3072, 0.4422, 0.2603], ["O", "1a", 0.3251, 0.9389, 0.5572], ["O", "1a", 0.3507, 0.9214, 0.2439], ["O", "1a", 0.3365, 0.9398, 0.9019], ["O", "1a", 0.3548, 0.4371, 0.8978], ["O", "1a", 0.3651, 0.4162, 0.5746], ["O", "1a", 0.6667, 0.9086, 0.4156], ["O", "1a", 0.6745, 0.4026, 0.4064], ["O", "1a", 0.6832, 0.4263, 0.7385], ["O", "1a", 0.6855, 0.9467, 0.0747], ["O", "1a", 0.7055, 0.9499, 0.7549], ["O", "1a", 0.6985, 0.4759, 0.0548], ["O", "1a", 0.804, 0.6299, 0.2641], ["O", "1a", 0.8268, 0.1348, 0.559], ["O", "1a", 0.8457, 0.1628, 0.2425], ["O", "1a", 0.8624, 0.6584, 0.5749], ["O", "1a", 0.8589, 0.2024, 0.9034], ["O", "1a", 0.8759, 0.7188, 0.9113]], "relaxed_in": "r²SCAN+U (U = 1.7 eV on Mn)", "starting_structure": "a calculated one from the Materials Project"}, "values": {"electron_mass_mₑ": 4.5, "electron_masses_by_direction_mₑ": {"at 19° from [1−10]": 3.0, "at 22° from the normal to the bc plane": 3.1, "along c": "over 50"}, "electron_density_of_states_mass_mₑ": 3.7, "effective_density_of_conduction_states_at_300_K_per_cm3": 1.8e+20, "distance_to_the_next_conduction_band_of_its_spin_eV": 0.08, "hole_mass_mₑ": 12, "hole_masses_by_direction_mₑ": {"at 16° from the normal to the bc plane": 4.6, "at 16° from b": 26, "along c": "over 50"}, "hole_density_of_states_mass_mₑ": 7.9, "effective_density_of_valence_states_at_300_K_per_cm3": 5.6e+20, "distance_to_the_next_valence_band_of_its_spin_eV": 0.1}, "ground_state": {"method": "r²SCAN+U", "program": "dft", "energy_above_hull_meV_per_atom": 58, "magnetic_order": "antiferromagnetic", "kind_of_order_is_decided_in_this_method": false}, "notes_on_the_results": {"notes": ["Electrons: 2.98 mₑ at 19° from [1−10], 3.07 at 22° from the normal to the bc plane and 150 along c, with a harmonic mean of 4.49. Their density-of-states mass, with all bands and valleys, is 3.68 mₑ. At the edge's own wavevector, the next band of its spin lies 0.21 eV higher. Among the states within 0.1 eV of the edge, that vertical distance falls to about 0.08 eV.", "Holes: 4.64 mₑ at 16° from the normal to the bc plane, 25.8 at 16° from b and 33000 along c, with a harmonic mean of 11.8. Their density-of-states mass, with all bands and valleys, is 7.91 mₑ. At the edge's own wavevector, the next band of its spin lies 0.19 eV lower. Among the states within 0.1 eV of the edge, that vertical distance falls to about 0.10 eV.", "The gap of these bands, 0.77 eV, is well under HSE06's, 1.56, but HSE06 can overstate the gaps of such compounds, so either may be the nearer.", "The magnetic cell is twice as large as the crystal's primitive cell. That folds the bands, so the next band can be the same one, brought from another wavevector.", "The remaining notes are on the crystal's structure and ground state.", "The magnetic order is undecided, since the lowest states are too close to rank with confidence."], "on_the_method": {"known_error": "We have no test on magnets or on bands as narrow as its electrons' and holes', whose masses depend strongly on the functional and the U, and whose real carriers often hop as small polarons."}}, "run_times": {"this_property": ["r²SCAN+U single point with band energies, 4 runs (74 atoms, 48 k-points, spin-polarised): from 5.6 min (bands at 43 k-points) to 28 min (bands at 320 k-points) on 16 vCPUs (AMD EPYC), summing to 76 min.", "BoltzTraP2, band interpolation and Boltzmann transport (74 atoms, 20 bands, 294 irreducible k-points): 6 s on 4 vCPUs (AMD EPYC).", "Together these used 20 vCPU-hours."]}}